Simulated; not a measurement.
{"formula": "NiSc2SnO6", "space_group": "R3", "property": "Bader charges", "method": {"name": "r²SCAN+U (U = 2.4 eV on Ni), with Bader's analysis of the density", "program": "our DFT code", "known_error": "In our tests on over 100 crystals, our DFT code's and VASP's mean charges of an element differed by 0.01 e in the median, and by about 0.3 e at most, in perchlorates, where our DFT code's match a calculation with all the electrons."}, "notes": ["A Bader charge is not an oxidation state: in a salt it's usually smaller, and in an alloy it also counts how the atoms share the space.", "Our own script averages the atoms' charges, and gives any maximum of the density on a bond between two like atoms of a non-metal or metalloid to those atoms.", "The values leave out spin–orbit coupling.", "The remaining notes are on the crystal's structure and ground state.", "In our tests on oxides of divalent Mn or Ni, the gap in r²SCAN with a U was mostly too narrow, by up to 1.8 eV.", "r²SCAN+U can choose the wrong magnetic order, or give one to a crystal that really has none."], "values": {"mean_charges_e": {"Ni": 1.34, "Sc": 2.11, "Sn": 2.51, "O": -1.35}, "mean_basin_volumes_Å3": {"Ni": 9.3, "Sc": 8.5, "Sn": 10.1, "O": 13.0}}, "structure": {"cell": {"a": 5.283, "c": 14.205}, "sites": [["Ni", "3a", 0, 0, 0], ["Sc", "3a", 0, 0, 0.2093], ["Sc", "3a", 0, 0, 0.7071], ["Sn", "3a", 0, 0, 0.4995], ["O", "9b", 0.0036, 0.7041, 0.6002], ["O", "9b", 0.0086, 0.3076, 0.1015]], "relaxed_in": "r²SCAN+U (U = 2.4 eV on Ni)", "starting_structure": "a calculated one from the Alexandria database"}, "ground_state": {"method": "r²SCAN+U", "program": "our DFT code", "energy_above_hull_meV_per_atom": 59, "magnetic_order": "antiferromagnetic"}, "run_times": {"this_property": ["Our DFT code, r²SCAN+U single point with Bader charges (20 atoms, 196 k-points, spin-polarised): 39 s on 16 vCPUs (AMD EPYC)."]}}